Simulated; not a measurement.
{"formula": "CsLi6IrO6", "space_group": "R-3m", "property": "electric field gradients and quadrupole couplings", "method": {"name": "r²SCAN", "program": "dft", "known_error": "These runs use the DFT code's usual PAW data, as the ground state did."}, "notes": ["The gradients are for atoms at rest. Vzz is the tensor's principal value of largest size. A coupling is the size of eQVzz/h, for the isotope's tabulated quadrupole moment Q (Stone, IAEA, INDC(NDS)-0833, 2021).", "Spin–orbit coupling is left out, which can move the gradients at and beside Ir. In our tests it moved some heavy elements' by next to nothing, and Bi's in Bi₂Se₃ by over half.", "The gradient at Ir depends on how its open d shell is filled, which spin–orbit coupling, left out here, can change. In our tests on four salts of Fe with nearly degenerate d orbitals, the splittings were mostly 1.6 to 3 times too large.", "The remaining notes are on the crystal's structure and ground state.", "The magnetic orders were compared without spin–orbit coupling, which is strong on Ir, and can change which is lowest.", "r²SCAN can choose the wrong magnetic order, or give one to a crystal that really has none."], "caution": "The crystal's structure or ground state is in some doubt; see the notes after the results.", "values": {"sites": {"Cs": {"Vzz_1e21_V_per_m2": -13.0, "asymmetry": 0.25, "isotope": "133Cs", "quadrupole_coupling_size_MHz": 1.08, "highest_NQR_line_MHz": 0.23}, "Li": {"Vzz_1e21_V_per_m2": 0.193, "asymmetry": 0.35, "isotope": "7Li", "quadrupole_coupling_size_MHz": 0.187, "highest_NQR_line_MHz": 0.095}, "Ir": {"Vzz_1e21_V_per_m2": 28.1, "asymmetry": 0.05, "Vzz_axis": "at 13° to its shortest bond (to O)", "isotope": "191Ir", "quadrupole_coupling_size_MHz": 554, "highest_NQR_line_MHz": 277}, "O": {"Vzz_1e21_V_per_m2": 9.58, "asymmetry": 0.4, "isotope": "17O", "quadrupole_coupling_size_MHz": 5.93, "highest_NQR_line_MHz": 1.73}}}, "structure": {"cell": {"a": 8.298, "c": 7.275}, "sites": [["Cs", "3a", 0, 0, 0], ["Li", "18g", 0.3377, 0, 0.5], ["Ir", "3b", 0, 0, 0.5], ["O", "18h", 0.1172, 0.8828, 0.6513]], "relaxed_in": "r²SCAN", "starting_structure": "a calculated one, made by putting other elements into a structure from the Materials Project or the Crystallography Open Database and relaxing it with the learned potential PET-OMat"}, "ground_state": {"method": "r²SCAN", "program": "dft", "energy_above_hull_meV_per_atom": 30, "magnetic_order": "antiferromagnetic", "kind_of_order_is_decided_in_this_method": false}, "notes_on_the_results": {"notes": ["By Löwdin's projections in the DFT code, Ir's d orbitals hold 6.75 electrons, and dxy + dx²−y² − (dxz + dyz)/2 − dz² is +0.52, with z along the axis of Vzz. These counts move charge from anions to cations, so they compare only between sites with like neighbours, and to about 0.03 electron. A positive imbalance makes Vzz more positive, but uneven p orbitals, which aren't counted, often outweigh it.", "The gradient at Ir is less sure than the known error says.", "The gradients are those of the magnetic state, whose order, uneven filling of the orbitals or slight distortion can give a site a gradient or an asymmetry that the structure's symmetry forbids. Where it makes a site's atoms differ, the largest is given. Vzz runs from +6.94 to +9.58 at O. An NQR line leaves out the hyperfine field of that order, which would split it.", "The remaining notes are on the crystal's structure and ground state.", "The magnetic order is undecided, since the lowest states are too close to rank with confidence.", "A distortion to a lower symmetry strains the crystal by up to 1.2% and shifts atoms by up to 0.03 Å, which is averaged out in the structure that is given.", "Without a U, the gap in r²SCAN of a compound with moments on an open d shell can be several times too narrow.", "By the formula's charges, its Ir has four 5d electrons, and in an octahedron spin–orbit coupling usually leaves such an ion with no moment (J = 0). So the real crystal may well have no moments on Ir, and no order of them. In our tests K₂OsBr₆ and Ba₂YIrO₆ kept their moments even with the coupling, though both are really non-magnetic (Warzanowski et al., doi:10.1103/PhysRevB.108.125120, 2023; and Hammerath et al., arXiv:1707.06027, 2017)."]}, "run_times": {"this_property": ["r²SCAN single point with electric field gradients (28 atoms, 168 k-points, spin-polarised): 70 s on 16 vCPUs (Intel Xeon).", "r²SCAN single point (28 atoms, 168 k-points, spin-polarised): 70 s on 16 vCPUs (Intel Xeon).", "Together these used 37 vCPU-minutes."]}}